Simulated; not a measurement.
{"formula": "CsBi2", "space_group": "Fd-3m", "property": "relaxed structure and ground state", "method": {"name": "revPBE", "program": "dft", "in_general": "The crystal is relaxed with density functional theory in a plane-wave PAW code, using revPBE, a GGA functional, with spin. DFT starts from a learned potential's guess (PET-MAD or PET-OMat) where that lies near the starting structure, and from the starting structure too where the guess goes far. A few collinear magnetic orders are tried wherever a moment survives, and the relaxation keeps the starting symmetry unless such an order lowers it. All this is at 0 K, for perfectly ordered crystals, without zero-point energy, spin–orbit coupling, a Hubbard U or long-range dispersion forces."}, "values": {"volume_Å3_per_atom": 41.08, "density_g_per_cm3": 7.42, "formation_energy_eV_per_atom": -0.274, "band_gap_eV": 0.0, "magnetic_order": "none"}, "structure": {"origin_choice": 2, "cell": {"a": 9.953}, "sites": [["Cs", "8a", 0.125, 0.125, 0.125], ["Bi", "16d", 0.5, 0.5, 0.5]], "relaxed_in": "revPBE", "starting_structure": "a calculated one from the Materials Project", "before_relaxation": {"space_group": "Fd-3m", "origin_choice": 2, "cell": {"a": 9.759}, "sites": [["Cs", "8a", 0.125, 0.125, 0.125], ["Bi", "16d", 0.5, 0.5, 0.5]]}}, "notes_on_the_results": {"notes": ["Relaxed CsBi₂: space group Fd-3m, 6 atoms in the primitive cell, 41.08 Å³ per atom, 7.42 g/cm³", "Neighbours: Cs has 12 Bi at 4.13 Å and 4 Cs at 4.31 Å. Bi has 6 Bi at 3.52 Å and 6 Cs at 4.13 Å.", "Formation energy: −0.274 eV per atom, from bcc Cs (space group Im-3m) and rhombohedral Bi (space group R-3m).", "The final k-mesh (8×8×8) was chosen by PBEsol single points, as the coarsest of those tried that came within 3 meV per atom and 0.03 GPa of a run with 24,389 points. A metal's energy can swing from one mesh to the next, so the next finer ones needn't come as near.", "Magnetism: no moments. No lower state came from starting with parallel or opposed spins.", "Band gap (revPBE): none, so it is a metal. The density of states at the Fermi level, averaged over about 0.1 eV, is 0.49 per eV per atom. It comes from the bands on a denser k-mesh, of about 3,000 points, which leaves it uncertain by about 5%."]}, "run_times": {"this_calculation": ["revPBE single point, 8 runs: from 2 s (6 atoms, 5×5×5 k-mesh, light settings) to 9 s (12 atoms, 64 k-points, spin-polarised, light settings) on 4 vCPUs (AMD EPYC), summing to 41 s.", "revPBE relaxation, 2 runs (6 atoms): 8 s (6×6×6 k-mesh, 5 steps) and 17 s (8×8×8 k-mesh, 4 steps) on 4 vCPUs.", "PBEsol single point, 5 runs (6 atoms): from 11 s (432 k-points) to 2.9 min (29×29×29 k-mesh) on 4 vCPUs (Intel Xeon), summing to 3.7 min.", "revPBE single point with band energies (6 atoms, 8×8×8 k-mesh, bands at 132 k-points): 54 s on 4 vCPUs (Intel Xeon).", "Together these used 23 vCPU-minutes."]}}